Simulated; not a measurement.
{"formula": "Sc4Ni2Sn5", "space_group": "P2/m", "property": "Mössbauer parameters", "of": {"nucleus": "119Sn"}, "method": {"name": "r²SCAN", "program": "dft", "known_error": "In our tests its isomer shifts missed 27 measured ones by 0.12 mm/s on average, and its splittings were typically a quarter off, and too large for tin(II)."}, "notes": ["The parameters are for atoms at rest. Velocities are for the γ ray of 23.87 keV. The splitting has the sign of eQVzz, for the excited level's tabulated quadrupole moment Q of −132 mb (Stone, IAEA, INDC(NDS)-0833, 2021). A site's number counts its element's sites in the structure's order.", "The isomer shift is against CaSnO₃ or SnO₂, from the density at the nucleus by a straight line that is fitted to the measured shifts of 27 sites. How well it ranks similar crystals hasn't been tested.", "Spin–orbit coupling is left out, which can move the gradients at and beside Sn. In our tests it moved some heavy elements' by next to nothing, and Bi's in Bi₂Se₃ by over half."], "values": {"sites": {"Sn1": {"isomer_shift_mm_per_s": 2.18, "quadrupole_splitting_mm_per_s": -1.64, "Vzz_1e21_V_per_m2": 18.1, "asymmetry": 0.75, "Vzz_axis": "at 84° to its shortest bond (to Sc)"}, "Sn2": {"isomer_shift_mm_per_s": 2.02, "quadrupole_splitting_mm_per_s": 1.2, "Vzz_1e21_V_per_m2": -14.2, "asymmetry": 0.29, "Vzz_axis": "at 14° to its shortest bond (to Ni)"}, "Sn3": {"isomer_shift_mm_per_s": 2.0, "quadrupole_splitting_mm_per_s": 0.99, "Vzz_1e21_V_per_m2": -11.9, "asymmetry": 0.18, "Vzz_axis": "towards a neighbouring Ni"}}, "mean_isomer_shift_mm_per_s": 2.04}, "structure": {"cell": {"a": 7.402, "b": 3.374, "c": 9.067, "beta": 93.13}, "sites": [["Sc", "2m", 0.2974, 0, 0.5684], ["Sc", "2m", 0.2971, 0, 0.1504], ["Ni", "2n", 0.4208, 0.5, 0.3695], ["Sn", "1b", 0, 0.5, 0], ["Sn", "2n", 0.0491, 0.5, 0.3384], ["Sn", "2n", 0.3646, 0.5, 0.8579]], "relaxed_in": "r²SCAN", "starting_structure": "a calculated one from the Alexandria database"}, "ground_state": {"method": "r²SCAN", "program": "dft", "energy_above_hull_meV_per_atom": 72, "magnetic_order": "none"}, "notes_on_the_results": {"notes": ["By Löwdin's projections, Sn1's valence shell holds 1.46 s and 2.77 p electrons, of which the p orbital along the axis of Vzz holds 0.75 electrons, and the two across it 1.01 each on average; Sn2's valence shell holds 1.47 s and 2.96 p electrons, of which the p orbital along the axis of Vzz holds 1.13 electrons, and the two across it 0.91 each on average; Sn3's valence shell holds 1.46 s and 2.95 p electrons, of which the p orbital along the axis of Vzz holds 1.07 electrons, and the two across it 0.94 each on average. These counts move charge from anions to cations, so they compare only between sites with like neighbours, and to about 0.03 electron. In our tests such counts followed large changes of a gradient, but not always those of about 10%. In a few test crystals an s electron was worth about +3.6 mm/s of shift, and a p electron −0.4."]}, "run_times": {"this_property": ["r²SCAN single point with electric field gradients, 2 runs (11 atoms): 18 s (400 k-points) and 29 s (840 k-points) on 16 vCPUs (AMD EPYC).", "r²SCAN single point (11 atoms, 400 k-points): 21 s on 16 vCPUs (AMD EPYC).", "Together these used 18 vCPU-minutes."]}}